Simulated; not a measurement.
{"formula": "PdAgAu", "space_group": "I4mm", "property": "plasma frequency and Fermi velocity", "method": {"name": "r²SCAN", "program": "The DFT code and BoltzTraP2 26.3.1", "known_error": "In our tests on 28 metals, its plasma frequencies missed the measured ones by 13% in the median and were mostly too high, most of all in the magnets Fe and FeSn, at 1.7 and 2.6 times the measured."}, "notes": ["BoltzTraP2 interpolated the bands from 351 irreducible k-points. The sums over the Fermi surface are at 300 K, without spin–orbit coupling. The plasma frequency is Drude's, unscreened. All electrons are taken to have one mean free path λ, which isn't calculated. Correlations that make electrons heavier are left out."], "caution": "The crystal's structure or ground state is in some doubt; see the notes after the results.", "structure": {"cell": {"a": 2.869, "c": 12.008}, "sites": [["Pd", "2a", 0, 0, 0], ["Ag", "2a", 0, 0, 0.3368], ["Au", "2a", 0, 0, 0.6637]], "relaxed_in": "r²SCAN", "starting_structure": "a calculated one from the Alexandria database"}, "values": {"plasma_frequency_eV": 7.06, "rms_fermi_velocity_1e5_m_per_s": 9.36, "resistivity_times_mean_free_path_1e-16_ohm_m2": 9.8, "lowest_plasma_frequency_eV": 6.67, "highest_plasma_frequency_eV": 7.25, "resistivity_times_mean_free_path_along_best_axis_1e-16_ohm_m2": 8.82, "resistivity_times_mean_free_path_along_worst_axis_1e-16_ohm_m2": 12.6}, "ground_state": {"method": "r²SCAN", "program": "dft", "energy_above_hull_meV_per_atom": 22, "magnetic_order": "none"}, "notes_on_the_results": {"notes": ["The plasma frequency is 7.25 eV in the ab plane and 6.67 along c, with a root mean square of 7.06. On their own k-mesh, these sums have 0.36 states per eV and atom at the Fermi level.", "The resistivity times λ is 8.82 × 10⁻¹⁶ Ω m² in the ab plane and 12.6 along c, with a harmonic mean of 9.80.", "The remaining notes are on the crystal's structure and ground state.", "Another structure of this formula, one built by analogy with a form of LiPdAu, in space group C2, lies 22 meV per atom below the crystal."]}, "run_times": {"this_property": ["r²SCAN single point with band energies, 3 runs (3 atoms, 1,125 k-points): from 11 s (bands at 157 k-points) to 38 s (bands at 320 k-points) on 4 vCPUs, summing to 63 s.", "BoltzTraP2, band interpolation and Boltzmann transport, 2 runs (3 atoms, 4 bands): 9 s (157 irreducible k-points) and 11 s (351 irreducible k-points) on 4 vCPUs (AMD EPYC).", "Together these used 5.5 vCPU-minutes."]}}